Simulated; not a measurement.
{"formula": "AgGa4Al", "space_group": "C2/c", "property": "plasma frequency and Fermi velocity", "method": {"name": "r²SCAN", "program": "The DFT code and BoltzTraP2 26.3.1", "known_error": "In our tests on 28 metals, its plasma frequencies missed the measured ones by 13% in the median and were mostly too high, most of all in the magnets Fe and FeSn, at 1.7 and 2.6 times the measured."}, "notes": ["BoltzTraP2 interpolated the bands from 16530 irreducible k-points. The sums over the Fermi surface are at 300 K, without spin–orbit coupling. The plasma frequency is Drude's, unscreened. All electrons are taken to have one mean free path λ, which isn't calculated. Correlations that make electrons heavier are left out."], "values": {"plasma_frequency_eV": 7.19, "rms_fermi_velocity_1e5_m_per_s": 10.0, "resistivity_times_mean_free_path_1e-16_ohm_m2": 10.3, "lowest_plasma_frequency_eV": 6.4, "highest_plasma_frequency_eV": 7.72, "resistivity_times_mean_free_path_along_best_axis_1e-16_ohm_m2": 9.22, "resistivity_times_mean_free_path_along_worst_axis_1e-16_ohm_m2": 12.6}, "structure": {"cell": {"a": 8.581, "b": 9.987, "c": 5.729, "beta": 119.43}, "sites": [["Ag", "4e", 0, 0.0384, 0.25], ["Ga", "8f", 0.1696, 0.4613, 0.7474], ["Ga", "8f", 0.1686, 0.1941, 0.7468], ["Al", "4e", 0, 0.311, 0.25]], "relaxed_in": "r²SCAN", "starting_structure": "a calculated one from the Alexandria database"}, "ground_state": {"method": "r²SCAN", "program": "dft", "energy_above_hull_meV_per_atom": 123, "magnetic_order": "none"}, "notes_on_the_results": {"notes": ["The plasma frequency is 7.72 eV along b, 7.39 at 5° from the normal to the ab plane and 6.40 at 5° from a, with a root mean square of 7.19. On their own k-mesh, these sums have 0.35 states per eV and atom at the Fermi level.", "The resistivity times λ is 9.22 × 10⁻¹⁶ Ω m² along b, 9.57 at 5° from the normal to the ab plane and 12.6 at 5° from a, with a harmonic mean of 10.3."]}, "run_times": {"this_property": ["r²SCAN single point with band energies, 25 runs (12 atoms, 245 k-points): from 19 s (bands at 109 k-points) to 72 s (bands at 1,502 k-points) on 16 vCPUs, summing to 15 min.", "BoltzTraP2, band interpolation and Boltzmann transport, 4 runs (12 atoms): from 9 s (6 bands, 109 irreducible k-points) to 31 s (7 bands, 1,972 irreducible k-points) on 4 vCPUs (AMD EPYC), summing to 74 s.", "BoltzTraP2, band interpolation and Boltzmann transport, 2 runs (12 atoms, 7 bands): 1.9 min (5,799 irreducible k-points) and 19 min (16,530 irreducible k-points) on 32 vCPUs (Intel Xeon).", "Together these used 15 vCPU-hours."]}}